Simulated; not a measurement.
{"formula": "C24H30CdN4O10S2", "space_group": "C2", "property": "effective masses", "method": {"name": "r²SCAN+rVV10 without spin–orbit coupling or phonons, as the bare bands' conductivity masses, averaged over each edge's carriers at 300 K", "program": "The DFT code and BoltzTraP2 26.3.1"}, "notes": ["The layers lie in the ab plane.", "A carrier's mass is the harmonic mean over directions.", "The distance to the next band is the least at one k-point, among the states within 0.1 eV of the edge.", "A density-of-states mass gives the effective density of states at 300 K, and can lie under the conductivity mass where a band isn't parabolic.", "Values are capped at 50 mₑ. A heavier mass is only rough, and the interpolation's noise can make it far too light.", "Coordinates of k are in the reciprocal axes of the conventional cell.", "The remaining notes are on the crystal's structure and ground state.", "The gap in r²SCAN+rVV10 is typically 20 to 30% too narrow, by our tests."], "caution": "Some of these results are doubtful; see the notes after them.", "values": {"electron_mass_mₑ": 4.8, "electron_masses_by_direction_mₑ": {"along b": 1.7, "along a": "over 50", "normal to the ab plane": "over 50"}, "electron_mass_within_layers_mₑ": 3.2, "electron_density_of_states_mass_mₑ": 9.4, "effective_density_of_conduction_states_at_300_K_per_cm3": 7.2e+20, "conduction_bottom_at": "zone-boundary point k = (0.5, 0.5, 0)", "distance_to_the_next_conduction_band_eV": 0.0, "hole_mass_mₑ": 18, "hole_masses_by_direction_mₑ": {"along b": 11, "at 4° from the normal to the ab plane": 19, "at 4° from a": 44}, "hole_mass_within_layers_mₑ": 17, "hole_density_of_states_mass_mₑ": 12, "effective_density_of_valence_states_at_300_K_per_cm3": 1.1e+21, "valence_top_at": "zone-boundary point k = (0.5, 0.5, 0)", "distance_to_the_next_valence_band_eV": 0.03}, "structure": {"cell": {"a": 17.887, "b": 5.261, "c": 16.638, "beta": 122.02}, "sites": [["N", "4c", 0.0606, -0.0006, 0.8832], ["N", "4c", 0.2417, 0.6975, 0.8051], ["H", "4c", -0.0229, 0.8817, 0.5741], ["H", "4c", 0.0209, 0.9647, 0.9088], ["H", "4c", -0.0128, 0.2012, 0.3952], ["H", "4c", 0.0493, 0.4668, 0.3271], ["H", "4c", 0.0759, 0.8528, 0.8556], ["H", "4c", 0.079, 1.1264, 0.5078], ["H", "4c", 0.0957, 0.4555, 0.7786], ["H", "4c", 0.1182, 0.1306, 0.7772], ["H", "4c", 0.1527, 0.5302, 0.2733], ["H", "4c", 0.1778, 0.7671, 0.4598], ["H", "4c", 0.2163, 0.333, 0.5912], ["H", "4c", 0.2346, 0.487, 0.9434], ["H", "4c", 0.2077, 0.3231, 0.1562], ["H", "4c", 0.2415, 0.669, 0.0702], ["H", "4c", 0.2643, 0.8143, 0.2289], ["Cd", "2a", 0, 0.4132, 0], ["C", "4c", 0.045, 0.0786, 0.4324], ["C", "4c", 0.0787, 0.2388, 0.874], ["C", "4c", 0.0996, 0.3253, 0.3437], ["C", "4c", 0.1057, 0.112, 0.397], ["C", "4c", 0.1261, 0.2888, 0.8236], ["C", "4c", 0.1368, 0.8783, 0.113], ["C", "4c", 0.158, 0.3632, 0.3141], ["C", "4c", 0.172, 0.9344, 0.4189], ["C", "4c", 0.2244, 0.3419, 0.8914], ["C", "4c", 0.2247, 0.1861, 0.339], ["C", "4c", 0.2353, 0.9325, 0.1653], ["C", "4c", 0.2317, 0.9694, 0.3905], ["O", "4c", 0.059, 0.4219, 0.9075], ["O", "4c", 0.0828, 0.0572, 0.0883], ["O", "4c", 0.1179, 0.6441, 0.1009], ["O", "4c", 0.1245, 0.5744, 0.6413], ["O", "4c", 0.179, 1.0201, 0.6787], ["S", "4c", 0.1962, 0.7509, 0.6906]], "relaxed_in": "r²SCAN+rVV10", "starting_structure": "a measured one from the Crystallography Open Database"}, "ground_state": {"method": "r²SCAN+rVV10", "program": "dft", "energy_above_hull_meV_per_atom": 188, "magnetic_order": "none"}, "notes_on_the_results": {"notes": ["Electrons, whose edge lies at the zone-boundary point k = (0.5, 0.5, 0): 1.67 mₑ along b, 61 along a and 360 normal to the ab plane, with a harmonic mean of 4.85. Within the layers the mass runs from 1.67 mₑ along b to 61 along a, with a harmonic mean of 3.25, or 3.23 with the heavier counted as 50. Their density-of-states mass, with all bands and valleys, is 9.42 mₑ. At the edge's own wavevector, the next band lies 0.02 eV higher. Among the states within 0.1 eV of the edge, that vertical distance falls to zero."], "on_the_method": {"known_error": "We have no test on bands as narrow as its electrons' and holes', whose masses depend strongly on the functional, and whose real carriers often hop as small polarons."}}, "run_times": {"this_property": ["r²SCAN+rVV10 single point with band energies, 6 runs (71 atoms, 24 k-points): from 18 s (bands at 2 k-points) to 2.9 min (bands at 320 k-points) on 16 vCPUs (AMD EPYC), summing to 8.7 min.", "BoltzTraP2, band interpolation and Boltzmann transport (71 atoms, 9 bands, 288 irreducible k-points): 3 s on 4 vCPUs (Intel Xeon).", "Together these used 2.3 vCPU-hours."]}}